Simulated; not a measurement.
{"formula": "Sr6AsP2N", "space_group": "P2_1/c", "property": "electric field gradients and quadrupole couplings", "method": {"name": "r²SCAN+rVV10", "program": "dft", "known_error": "In our tests on 74 crystals, 83 quadrupole couplings of various elements lay typically 10% from the measured ones, and within 25% four times in five, though small ones can be far off."}, "notes": ["The gradients are for atoms at rest. Vzz is the tensor's principal value of largest size. A coupling is the size of eQVzz/h, for the isotope's tabulated quadrupole moment Q (Stone, IAEA, INDC(NDS)-0833, 2021). A site's number counts its element's sites in the structure's order.", "The remaining notes are on the crystal's structure and ground state.", "The gap in r²SCAN+rVV10 is typically 20 to 30% too narrow, by our tests."], "structure": {"cell": {"a": 7.272, "b": 7.76, "c": 12.716, "beta": 124.73}, "sites": [["Sr", "4e", 0.138, 0.0638, 0.269], ["Sr", "4e", 0.2705, 0.6736, 0.0619], ["Sr", "4e", 0.4021, 0.2073, 0.0714], ["As", "2a", 0, 0, 0], ["P", "4e", 0.2716, 0.0737, 0.7481], ["N", "2d", 0.5, 0, 0.5]], "relaxed_in": "r²SCAN+rVV10", "starting_structure": "a calculated one from the Alexandria database"}, "values": {"sites": {"Sr1": {"Vzz_1e21_V_per_m2": 10.5, "asymmetry": 0.56, "isotope": "87Sr", "quadrupole_coupling_size_MHz": 77.6, "highest_NQR_line_MHz": 12.6}, "Sr2": {"Vzz_1e21_V_per_m2": -11.7, "asymmetry": 0.45, "isotope": "87Sr", "quadrupole_coupling_size_MHz": 86.2, "highest_NQR_line_MHz": 14.1}, "Sr3": {"Vzz_1e21_V_per_m2": -11.0, "asymmetry": 0.38, "isotope": "87Sr", "quadrupole_coupling_size_MHz": 81.2, "highest_NQR_line_MHz": 13.4}, "As": {"Vzz_1e21_V_per_m2": 7.32, "asymmetry": 0.54, "Vzz_axis": "at 64° to its shortest bond (to Sr)", "isotope": "75As", "quadrupole_coupling_size_MHz": 55.1, "highest_NQR_line_MHz": 28.8}, "P": {"Vzz_1e21_V_per_m2": -1.85, "asymmetry": 0.5}, "N": {"Vzz_1e21_V_per_m2": 1.44, "asymmetry": 0.77, "isotope": "14N", "quadrupole_coupling_size_MHz": 0.711, "highest_NQR_line_MHz": 0.67}}}, "ground_state": {"method": "r²SCAN+rVV10", "program": "dft", "energy_above_hull_meV_per_atom": 73, "magnetic_order": "none"}, "notes_on_the_results": {"notes": ["By Löwdin's projections, As's p orbital along the axis of Vzz holds 1.32 electrons, and the two across it 1.38 each on average. These counts move charge from anions to cations, so they compare only between sites with like neighbours, and to about 0.03 electron. In our tests an imbalance of under 0.2 electron followed the gradient poorly."]}, "run_times": {"this_property": ["r²SCAN+rVV10 single point with electric field gradients (20 atoms, 72 k-points): 17 s on 16 vCPUs (AMD EPYC).", "r²SCAN+rVV10 single point (20 atoms, 72 k-points): 26 s on 16 vCPUs (AMD EPYC).", "Together these used 11 vCPU-minutes."]}}